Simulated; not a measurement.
{"property": "core-level binding energies and their shifts (XPS)", "surface": "bare In₀.₅Ga₀.₅As(110)", "species": "GaMe3 (trimethylgallium), after a reaction on the surface. It is split into C2H6Ga (bonded to the surface's As) and CH3 (bonded to the surface's Ga). Within the adsorbate 1 Ga–C bond opened.", "structure_from": "r²SCAN+rVV10 in our DFT code relaxed it, after a search with a learned potential. That search was for the whole adsorbate and met this product on the way, so other products may lie lower, and the barrier to it wasn't calculated. In that functional it lies at -1.41 eV from the clean slab and the free adsorbate.", "series": ["Core levels of the products of the adsorption of the compounds MMe3 on bare In₀.₅Ga₀.₅As(110), changing the central atom M", "Core levels of the products of the adsorption of GaMe3 on the bare (110) faces of zinc-blende semiconductors, changing the compound"], "slab": "The slab was cut from the bulk crystal, with 5 atomic layers and a bare, relaxed back. The lowest 2 are held. Here its cell has 30 As, 15 In, 16 Ga, 3 C and 9 H in all, on 1.46 nm², which makes 0.69 of the added species per nm². The alloy is modelled as ordered, with alternate cube planes of In and Ga, so that the two alternate along the face's chains.", "definition": "A binding energy is the energy that takes one electron out of that atom's core shell, with the other electrons relaxed and the nuclei held, as in the main line of an X-ray photoelectron spectrum (XPS). It counts from the clean face's vacuum level, with the substrate's own lines held where they are on the clean face, as spectra are aligned in practice. A measured spectrum counts from the sample's Fermi level, and so lies several eV lower, so it's the distances between the lines here, the substrate's included, that compare with one. A shift is this line less the other, so that a positive one is a higher binding energy. Its initial-state part is the change in the depth of the shell's Kohn–Sham level without a hole, and its final-state part is the rest, which is negative where the hole is better screened. Satellites, multiplets and vibrations are left out.", "method": "Plane-wave PAW DFT in VASP 6.6.1, in r²SCAN, HSE06 and PBEsol, all on that one structure, with a cutoff of 450 eV, real-space projectors, Gaussian smearing of 0.05 eV, a shifted 2×2 mesh, and the Coulomb kernel cut off across the vacuum. The PAW files are As_GW, In_d, Ga_d, C and H. Each energy is the difference of two self-consistent total energies, with and without the hole (ΔSCF). The hole is spherical and has no spin, and the rest of the core is frozen. The runs have no spin. The electron leaves the slab. Our own classical correction turns the thin slab, with a hole in every cell, into a thick solid with one hole. It treats the hole as a charge in a layered dielectric (after Komsa and Pasquarello, Phys. Rev. Lett. 110, 095505, 2013), whose permittivity is the slab's own answer to a field in r²SCAN. With a hole the bands' fillings are held, with few or no empty bands, so VASP's warnings of too few bands and of their order are expected. The energy is minimised until a step gains under 3 meV, or for at most 16 steps (twice, if those still gain over 30), in PBEsol from the ground state's orbitals, and then in each other functional from the last one's. That aims at the state which grows out of the ground state, though where the hole pulls an empty level down, electrons can drift into it. HSE06 took one point of that mesh, plus r²SCAN's change from there to the whole mesh. Charges are Bader's, from critic2, and count the hole's own. They're only a rough guide to a shift, since a hole makes its atom's basin swell, and the border between two atoms of one element moves easily. So a species' gain of Bader electrons overstates what the hole draws from the slab, most of all where its atom is bonded to the surface. A bond here is a distance within about 0.4 Å of the sum of two covalent radii.", "scale": "The calculation gives only differences, so each functional is made to match one measured line of each element, which no shift depends on: Ga 2p3/2 at 1116.4 eV from the Fermi level in gallium (as given by the X-Ray Data Booklet), with HSE06 made to match r²SCAN on GaMe3 gas instead; C 1s at 290.84 eV in CH4 gas (as given by Wang and Chong, 2025); As 3d5/2 at 41.7 eV from the Fermi level in arsenic (as given by the X-Ray Data Booklet), with HSE06 made to match r²SCAN on AsH3 gas instead; In 3d5/2 at 443.9 eV from the Fermi level in indium (as given by the X-Ray Data Booklet), with HSE06 made to match r²SCAN on InMe3 gas instead. ", "known_errors": "Our lab check was on bare and ended faces of Si, Ge, diamond and SiC, small organic molecules on Si and Ge, and bare III–V faces. r²SCAN missed 31 measured shifts between two lines of one element in one sample by 0.12 eV on average, or 25% of their mean size (HSE06 by 0.12 eV and PBEsol by 0.14 eV), and by 0.6 at most, and had the right sign in 24 of the 25 of 0.2 eV or more. It missed 6 distances between lines of unlike elements by 0.17 eV on average, or 0.06% (HSE06 by 0.16 eV and PBEsol by 0.24 eV), and by 0.3 at most. In a change of those from one species or surface to another it missed by 0.23 eV, or 25% of the changes' mean size. That met our own marks. It had no case like this one, with such a species on this sort of substrate, so these values' errors may be larger. The scale of Ga, As and In is set in a metallic crystal, and carries over to other materials less well. On such scales r²SCAN's binding energies of gases were off from measurements by -0.1 to +0.1 eV for Sn, -1.2 to -0.3 eV for Ti, -1.1 to -0.3 eV for Cr, +0.3 to +0.4 eV for Fe and +0.2 to +0.9 eV for Co (at most 0.3%), and no other element was tested. A distance between such a line and another element's has that error too, and shifts between like compounds should be surer. On the molecules by which we chose the PAW files, r²SCAN's shifts differed on average from those of all-electron PySCF, whose whole core relaxes, by 0.04 eV for Ga (2%; 4 molecules; 0.29 eV in the final-state part alone), 0.05 eV for C (1%; 10 molecules; 0.03 eV in the final-state part alone), 0.07 eV for As (3%; 3 molecules; 0.03 eV in the final-state part alone) and 0.04 eV for In (2%; 3 molecules; 0.08 eV in the final-state part alone). In tests on a few insulators and semiconductors, a line moved by 0.03 eV on average and 0.16 at most with the holes twice as far apart, at the same coverage (21 holes, in PBEsol); by 0.03 eV on average and 0.10 at most with a thicker slab (9 holes, in PBEsol); by 0.01 eV on average and 0.08 at most with a finer k-mesh (15 holes, in PBEsol); by 0.03 eV on average and 0.13 at most with a cutoff of 600 eV and exact projectors (9 holes, in r²SCAN). Between our thin slabs of one compound, the distance of the substrate's own lines from each other varies by up to about 0.4 eV (0.7 in SrTiO₃). No shift of a surface species from a free molecule was checked against measurements, and such a one also has the error of the face's vacuum level. The lines are for this coverage, and include the field of the species in the other cells. In three PBEsol tests outside metals, a quarter of the coverage moved a line by 0.14 to 0.37 eV, or 14 to 27% of the species' change to the vacuum level. A line also depends on its structure: bonds 0.02 Å shorter moved one molecule's Hf 4f by 0.22 eV.", "substrate": {"about": "Its own lines are of a hole on one atom near the clean slab's middle, which is only 4 Å under its outermost atoms, moved by their initial-state shifts to the mean of that element's atoms there.", "binding_energy_eV": {"In 3d5/2": {"r²SCAN": 449.01, "HSE06": 448.97, "PBEsol": 448.91}, "Ga 2p3/2": {"r²SCAN": 1121.79, "HSE06": 1121.81, "PBEsol": 1121.62}, "As 3d5/2": {"r²SCAN": 45.48, "HSE06": 45.52, "PBEsol": 45.56}}, "electronic_permittivity_in_the_slab's_middle_in_r²SCAN": 12.2, "change_of_the_vacuum_level_from_the_clean_face's_in_r²SCAN_eV": -0.35}, "lines": [{"line": "Ga 2p3/2", "atom": "Ga1", "which_is": "Ga in C2H6Ga, bonded to 2 C, and to As of the surface", "atoms_like_it_with_itself": 1, "bond_lengths_ang": {"C": [1.95, 1.96], "surface As": [2.41]}, "height_over_the_clean_face's_outermost_heavy_atom_ang": 1.1, "binding_energy_eV": {"r²SCAN": 1122.29, "HSE06": 1122.31, "PBEsol": 1122.06}, "shifts": [{"from": "the substrate's own line", "eV": {"r²SCAN": 0.49, "HSE06": 0.5, "PBEsol": 0.44}, "initial-state_part_in_r²SCAN_eV": -0.12, "final-state_part_in_r²SCAN_eV": 0.61}, {"from": "free GaMe3's Ga bonded to 3 C", "eV": {"r²SCAN": -0.87, "HSE06": -0.85, "PBEsol": -1.01}, "initial-state_part_in_r²SCAN_eV": 1.41, "final-state_part_in_r²SCAN_eV": -2.28}], "in_r²SCAN": {"bader_charge_without_and_with_the_hole_e": [1.08, 1.15], "species'_gain_of_bader_electrons_with_the_hole": 0.59, "correction_for_the_hole's_images_already_included_eV": 2.11}}, {"line": "C 1s", "atom": "C2", "which_is": "C in CH3, bonded to 3 H, and to Ga of the surface", "atoms_like_it_with_itself": 1, "bond_lengths_ang": {"H": [1.09, 1.09, 1.09], "surface Ga": [1.97]}, "height_over_the_clean_face's_outermost_heavy_atom_ang": 1.4, "binding_energy_eV": {"r²SCAN": 287.94, "HSE06": 287.93, "PBEsol": 288.01}, "shifts": [{"from": "free GaMe3's C bonded to 3 H and Ga", "eV": {"r²SCAN": -1.64, "HSE06": -1.67, "PBEsol": -1.66}, "initial-state_part_in_r²SCAN_eV": 0.41, "final-state_part_in_r²SCAN_eV": -2.05}], "in_r²SCAN": {"bader_charge_without_and_with_the_hole_e": [-0.44, -1.22], "species'_gain_of_bader_electrons_with_the_hole": 0.41, "correction_for_the_hole's_images_already_included_eV": 2.2}}, {"line": "C 1s", "atom": "C3", "which_is": "C in C2H6Ga, bonded to 3 H and Ga", "atoms_like_it_with_itself": 2, "bond_lengths_ang": {"H": [1.09, 1.09, 1.1], "Ga": [1.95]}, "height_over_the_clean_face's_outermost_heavy_atom_ang": 1.8, "binding_energy_eV": {"r²SCAN": 288.7, "HSE06": 288.7, "PBEsol": 288.7}, "shifts": [{"from": "free GaMe3's C bonded to 3 H and Ga", "eV": {"r²SCAN": -0.88, "HSE06": -0.89, "PBEsol": -0.97}, "initial-state_part_in_r²SCAN_eV": 1.01, "final-state_part_in_r²SCAN_eV": -1.89}], "in_r²SCAN": {"bader_charge_without_and_with_the_hole_e": [-0.45, -1.26], "species'_gain_of_bader_electrons_with_the_hole": 0.29, "range_of_the_like_atoms'_initial-state_shifts_from_this_one_eV": [0.0, 0.18], "correction_for_the_hole's_images_already_included_eV": 2.3}}, {"line": "As 3d5/2", "atom": "As4", "which_is": "surface As bonded to 2 Ga and In, and to Ga of the species", "atoms_like_it_with_itself": 1, "bond_lengths_ang": {"Ga": [2.48, 2.57], "In": [2.61], "species Ga": [2.41]}, "height_over_the_clean_face's_outermost_heavy_atom_ang": -0.4, "binding_energy_eV": {"r²SCAN": 45.68, "HSE06": 45.73, "PBEsol": 45.74}, "shifts": [{"from": "the substrate's own line", "eV": {"r²SCAN": 0.2, "HSE06": 0.21, "PBEsol": 0.18}, "initial-state_part_in_r²SCAN_eV": 0.02, "final-state_part_in_r²SCAN_eV": 0.18}], "in_r²SCAN": {"bader_charge_without_and_with_the_hole_e": [-0.79, -0.81], "correction_for_the_hole's_images_already_included_eV": 2.01}}, {"line": "Ga 2p3/2", "atom": "Ga5", "which_is": "surface Ga bonded to 3 As, and to C of the species", "atoms_like_it_with_itself": 1, "bond_lengths_ang": {"As": [2.46, 2.49, 2.57], "species C": [1.97]}, "height_over_the_clean_face's_outermost_heavy_atom_ang": -0.2, "binding_energy_eV": {"r²SCAN": 1121.37, "HSE06": 1121.38, "PBEsol": 1121.24}, "shifts": [{"from": "the substrate's own line", "eV": {"r²SCAN": -0.43, "HSE06": -0.43, "PBEsol": -0.38}, "initial-state_part_in_r²SCAN_eV": -0.67, "final-state_part_in_r²SCAN_eV": 0.24}], "in_r²SCAN": {"bader_charge_without_and_with_the_hole_e": [0.9, 0.89], "correction_for_the_hole's_images_already_included_eV": 2.03}}], "agreement_of_the_functionals": {"shifts_whose_sign_they_agree_on": 6, "shifts_whose_sign_they_disagree_on": 0, "their_mean_span": "0.07 eV, or 10% of the shifts' mean size"}, "clean_face's_top_atoms'_binding_energies_in_r²SCAN_eV": ["As bonded to Ga and 2 In, 0.0 Å deep: 45.30", "Ga bonded to 3 As, 0.8 Å deep: 1121.99", "As bonded to 2 Ga and In, 0.2 Å deep: 45.30"], "structure": {"about": "In Å, with z along the outward normal. The atoms with lines are numbered, and the rest of the species and the slab's nearest atoms follow.", "cell_ang": [[10.16, 0.0, 0.0], [-0.061, 14.347, 0.0], [0.0, 0.0, 22.0]], "atoms": ["Ga1 0.00 0.00 0.00", "C2 6.10 -2.54 0.35", "C3 -0.94 1.57 0.69", "As4 -1.18 -1.46 -1.52", "Ga5 6.41 -1.53 -1.32", "H 6.47 -1.96 1.19", "H 6.59 -3.51 0.32", "H 5.02 -2.69 0.48", "H -1.69 1.95 0.00", "H -0.24 2.36 0.97", "H -1.48 1.27 1.60", "C 1.79 -0.53 0.60", "H 2.38 0.33 0.95", "H 1.66 -1.20 1.46", "H 2.35 -1.10 -0.15", "As 5.77 0.83 -1.05", "Ga -0.25 -0.40 -3.56", "As 5.75 -2.81 -3.35", "In 0.06 -3.74 -1.80", "In 3.32 1.17 -1.76", "Ga -0.04 3.50 -1.92", "As 2.50 -4.05 -1.06", "As 5.76 -6.11 -1.24", "As -1.10 1.91 -3.42", "As 2.20 -0.37 -3.55", "As 2.30 3.50 -1.26"]}, "run_times": ["the ground state of a slab in VASP, in PBEsol and then r²SCAN, with its answer to a field (73 atoms): 1,072 s on 16 vCPUs (AMD EPYC).", "the ground state of a slab in VASP, in PBEsol and then r²SCAN and then HSE06 (73 atoms): 1,823 s on 16 vCPUs (AMD EPYC).", "a core hole of a slab in VASP, in PBEsol and then r²SCAN, 5 runs (73 atoms): 345 to 544 s each on 16 vCPUs (AMD EPYC, Intel Xeon).", "a core hole of a slab in VASP, in PBEsol and then r²SCAN and then HSE06, 5 runs (73 atoms): 638 to 2,251 s each on 16 vCPUs (AMD EPYC)."]}